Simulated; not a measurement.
{"formula": "Na2LiHoCl6", "space_group": "R3", "property": "effective masses", "method": {"name": "r²SCAN+rVV10 without spin–orbit coupling or phonons, as the bare bands' conductivity masses, averaged over each edge's carriers at 300 K", "program": "Our DFT code and BoltzTraP2 26.3.1"}, "notes": ["A carrier's mass is the harmonic mean over directions.", "The distance to the next band is the least at one k-point, among the states within 0.1 eV of the edge.", "Real 4f levels, which are left out, can lie within the gap, and then take the place of a band edge.", "Coordinates of k are in the reciprocal axes of the conventional cell.", "The remaining notes are on the crystal's structure and ground state.", "Ho is calculated as trivalent, with its 4f electrons held in the core, so their moment and levels are left out. Its PAW file is pslibrary's, regenerated with an added f projector that was set by agreement with VASP.", "The gap in r²SCAN+rVV10 is usually too narrow, but the 4f levels that are left out, above all Pr's and Tb's, can really lie inside a wide gap, and make the real one narrower still."], "caution": "Some of these results are doubtful; see the notes after them.", "values": {"electron_mass_mₑ": 4.6, "electron_masses_by_direction_mₑ": {"in the ab plane": 3.4, "along c": 16}, "electron_density_of_states_mass_mₑ": 9.7, "effective_density_of_conduction_states_at_300_K_per_cm3": 7.6e+20, "conduction_bottom_at": "zone-boundary point k = (0, 0.5, 1)", "distance_to_the_next_conduction_band_eV": 0.04, "hole_mass_mₑ": 4.1, "hole_masses_by_direction_mₑ": {"in the ab plane": 6.2, "along c": 2.5}, "hole_density_of_states_mass_mₑ": 4.6, "effective_density_of_valence_states_at_300_K_per_cm3": 2.5e+20, "valence_top_at": "Γ", "distance_to_the_next_valence_band_eV": 0.01}, "structure": {"cell": {"a": 6.761, "c": 17.984}, "sites": [["Na", "3a", 0, 0, 0], ["Na", "3a", 0, 0, 0.4959], ["Li", "3a", 0, 0, 0.2045], ["Ho", "3a", 0, 0, 0.6973], ["Cl", "9b", 0.0471, 0.346, 0.7745], ["Cl", "9b", 0.0435, 0.6986, 0.273]], "relaxed_in": "r²SCAN+rVV10", "starting_structure": "a calculated one from the Alexandria database"}, "ground_state": {"method": "r²SCAN+rVV10", "program": "our DFT code", "energy_above_hull_meV_per_atom": 12, "magnetic_order_without_4f_moments": "none"}, "notes_on_the_results": {"on_the_method": {"known_error": "We have no test on bands as narrow as its electrons' and holes', whose masses depend strongly on the functional, and whose real carriers often hop as small polarons."}}, "run_times": {"this_property": ["Our DFT code, r²SCAN+rVV10 single point with band energies (10 atoms, 50 k-points, bands at 40 k-points): 20 s on 4 vCPUs (Intel Xeon).", "Our DFT code, r²SCAN+rVV10 single point with band energies, 4 runs (10 atoms, 50 k-points): from 12 s to 71 s (both of those: bands at 320 k-points) on 16 vCPUs (Intel Xeon), summing to 1.9 min.", "BoltzTraP2, band interpolation and Boltzmann transport (10 atoms, 10 bands, 550 irreducible k-points): 8 s on 4 vCPUs (AMD EPYC).", "Together these used 33 vCPU-minutes."]}}